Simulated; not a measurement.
{"formula": "EuAmZrTiO6", "space_group": "F-43m", "property": "electric field gradients and quadrupole couplings", "method": {"name": "r²SCAN+U (U = 1.4 eV on Ti)", "program": "dft", "known_error": "In our tests on 74 crystals, none a known magnet or with a U, 83 quadrupole couplings lay typically 10% from the measured ones, but small ones can be far off, and in four salts with nearly degenerate d orbitals Fe's Mössbauer splittings were mostly 1.6 to 3 times too large."}, "notes": ["The gradients are for atoms at rest. Vzz is the tensor's principal value of largest size. A coupling is the size of eQVzz/h, for the isotope's tabulated quadrupole moment Q (Stone, IAEA, INDC(NDS)-0833, 2021).", "Spin–orbit coupling is left out, which can move the gradients at and beside Eu and Am. In our tests it moved some heavy elements' by next to nothing, and Bi's in Bi₂Se₃ by over half.", "The gradients are those of the magnetic state, whose order, uneven filling of the orbitals or slight distortion can give a site a gradient or an asymmetry that the structure's symmetry forbids. Where it makes a site's atoms differ, the largest is given. An NQR line leaves out the hyperfine field of that order, which would split it.", "The remaining notes are on the crystal's structure and ground state.", "Nearly all the compounds of Am from which the hull is built are copies of like elements' compounds, so a missing competing phase is likelier than usual.", "r²SCAN can make the volume of a compound of divalent Eu 5% too small.", "A partly filled 5f shell has several states in r²SCAN, and a calculation can end in one that is up to 0.1 eV per atom above the lowest, with another gap and another ranking of the magnetic orders. In our tests against measurement, r²SCAN bound trivalent americium too weakly, by about 0.8 eV for each Am atom, and tetravalent by 0.4. So it can make americium divalent where it really isn't.", "The ground state's moments on americium are the spins alone, without the orbital moments that spin–orbit coupling brings. In trivalent americium, the usual kind, the orbital moment cancels the spin, so americium may really have no moment.", "r²SCAN+U can choose the wrong magnetic order, or give one to a crystal that really has none."], "caution": "The crystal's structure or ground state is in some doubt; see the notes after the results.", "structure": {"cell": {"a": 8.047}, "sites": [["Eu", "4a", 0, 0, 0], ["Am", "4b", 0.5, 0.5, 0.5], ["Zr", "4c", 0.25, 0.25, 0.25], ["Ti", "4d", 0.75, 0.75, 0.75], ["O", "24g", 0.507, 0.25, 0.25]], "relaxed_in": "r²SCAN+U (U = 1.4 eV on Ti)", "starting_structure": "a guess, made by putting other elements into another crystal's structure, with its cell estimated from like compounds, by learned potentials and a fit to DFT's volumes"}, "values": {"sites": {"Eu": {"Vzz_1e21_V_per_m2": 0.0}, "Am": {"Vzz_1e21_V_per_m2": 0.0}, "Zr": {"Vzz_1e21_V_per_m2": 0.0}, "Ti": {"Vzz_1e21_V_per_m2": 0.0}, "O": {"Vzz_1e21_V_per_m2": -1.05, "asymmetry": 0.51, "Vzz_axis": "along ⟨100⟩ (along its bonds to Ti and Zr)", "isotope": "17O", "quadrupole_coupling_size_MHz": 0.652, "highest_NQR_line_MHz": 0.187}}}, "ground_state": {"method": "r²SCAN+U", "program": "dft", "energy_above_hull_meV_per_atom": 62, "magnetic_order": "ferromagnetic"}, "notes_on_the_results": {"notes": ["By Löwdin's projections, O's p orbital along the axis of Vzz holds 1.65 electrons, and the two across it 1.66 each on average. These counts move charge from anions to cations, so they compare only between sites with like neighbours, and to about 0.03 electron. In our tests an imbalance of under 0.2 electron followed the gradient poorly.", "The remaining notes are on the crystal's structure and ground state.", "The electrons with a U may settle in several states, and this is the lowest that a search found in this cell.", "r²SCAN puts europium's filled 4f states too high, which often closes a gap, and then makes its magnetic order unreliable. In that functional the crystal's electrons nearly fill whole bands, so the real one may well be a semiconductor. r²SCAN puts the filled 5f levels of americium too high and the empty ones too low, which can close a gap, and then makes its magnetic order unreliable.", "Spin–orbit coupling takes the ground state's density of states at the Fermi level from 0.12 to 0.19 per eV per atom."]}, "run_times": {"this_property": ["r²SCAN+U single point with electric field gradients, 2 runs (10 atoms, spin-polarised): 66 s (15×15×15 k-mesh) and 2.5 min (11×11×11 k-mesh) on 16 vCPUs.", "r²SCAN+U single point with electric field gradients, 3 runs (10 atoms, 11×11×11 k-mesh, spin-polarised): 2.9 to 5.9 min each on 4 vCPUs (Intel Xeon), summing to 14 min.", "r²SCAN+U single point (10 atoms, 864 k-points, spin-polarised): 3.5 min on 4 vCPUs (Intel Xeon).", "Together these used 2.1 vCPU-hours."]}}